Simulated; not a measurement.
{"material": "amorphous Al₂O₃ on monolayer MoS₂", "family": "amorphous insulators on monolayer channels", "design": {"channel": "MoS2", "host": "Al", "guest": "Al", "share": 0.4, "nitrogen": 0}, "what": "one periodic stack of amorphous Al₂O₃ and monolayer MoS₂, with two interfaces", "formula": "Al54Mo12H8O85S24", "method": "A stack is periodic, with one perfect trigonal prismatic sheet of 12 formula units between the two faces of a film of the insulator. The film was melted and quenched alone by the learned potential PET-MAD, with every mass set to 25 u, and four hydrogens on each face, which extra anions balance (two H₂O in an oxide). Restraints kept it within 21 Å, the anions apart, and each hydrogen on an anion near its face. That potential, with D3's dispersion, laid the sheet on the film and set the stack's height. Then r²SCAN+rVV10 relaxed its atoms for up to about eight steps at Γ, and r²SCAN at one other k-point lined up the sheet and the film's middle by the potentials at their atoms. The insulator's edges are medians over 6 cells of the glass alone, which PET-MAD quenched and r²SCAN relaxed. They are from PBE0 with 1/ε∞ of exact exchange, in one snapshot of PET-MAD's zero-point and 300 K vibrations. The sheet is cut from the 2H crystal, as r²SCAN+rVV10 relaxes that. Its edges are the free sheet's in HSE06, each moved as spin–orbit coupling moves r²SCAN's. The code is our DFT code, but for the crystal, the spin–orbit shifts and the glass's ε∞, which are VASP's.", "check_against_measurements": {"summary": "This method failed its check, against 20 barriers for holes by photoemission on MoS₂ and WS₂ of one or more layers. A change of insulator was 1.31 eV off (root mean square), where 0.5 was allowed and predicting no change gives 1.28. The values were 1.0 eV off, and the worst, one each of TiO₂ and ZnO, 2.5 eV. Three changes of channel on silica were 0.95 eV off, against 0.57. Six conduction edges by internal photoemission were from 0.4 eV too low to 1.4 eV too high. These figures are from before hydrogen was tethered to the anions in the melt. The channel's gap, which the barrier for electrons subtracts, is unchecked, as are the density, the permittivity and the bonds.", "properties": {}}, "caveats": ["The barriers rest on the dipoles of the film's faces, which the potential and the assumed amount of hydrogen set, and the standard errors leave that out. The potential feels no long-range field, and nothing keeps a film unpolarised. So a stack's barriers are for the film's middle, between faces whose own can differ by 2 eV. An insulator that is grown on a sheet may meet it quite differently, and its screening of the sheet's gap isn't included.", "A stack has a gap if r²SCAN gives it over 0.3 eV at its one k-point. The others are averaged in, and the mean is unsound if they are the majority.", "By our own rule, a cell is partly crystallised if its cations' strongest Bragg peak is over half a perfect crystal's. Glassy ones have 0.15 to 0.4 of it, and some lie between.", "The hybrid's gaps of these glasses can miss those of real films by about 2 eV either way. Silica's is 9.9 eV against a measured 8.9 (Afanas'ev and Stesmans, 2000).", "The quick quench leaves defects in some films, such as molecules of water, or silicon with under four anions."], "against_photoemission": "In this design's mean, the insulator's conduction edge over the channel's valence edge is 0.23 eV above one group's measured value, and the barrier for holes is 0.39 eV below one group's measured value. In this design's estimate for four sheets, against channels of more than one layer, the barrier for holes is 0.30 eV above the median of 2 series of measurements (whose values span 0.0 eV).", "this_stack": {"electron_barrier_ev": 2.317, "hole_barrier_ev": 2.844, "r2scan_gap_at_one_k_point_ev": 2.125}, "mean_of_all_stacks": {"electron_barrier_ev": 2.238, "hole_barrier_ev": 2.924, "percent_with_a_gap": 100.0}, "partly_crystallised": false, "strongest_bragg_peak_of_the_cations": 0.182, "closest_pair_across_without_hydrogen": {"atoms": "S–O", "angstrom": 2.9}, "hydrogens_on_no_anion": 0, "quench_ps": 14.4, "structure_from_learned_potential": {"lattice_angstrom": [[11.0, 0.0, 0.0], [-5.5, 9.526, 0.0], [0.0, 0.0, 25.202]], "sites_fractional": [["Mo", 0.1666, 0.6778, 0.0557], ["S", 0.8331, 0.3442, 0.9944], ["S", 0.8338, 0.3426, 0.1179], ["Mo", 0.3327, 0.0096, 0.0559], ["S", 0.9996, 0.6774, 0.9946], ["S", 0.0016, 0.6781, 0.1181], ["Mo", 0.1657, 0.1761, 0.0564], ["S", 0.8337, 0.8441, 0.9946], ["S", 0.8329, 0.8446, 0.118], ["Mo", 0.3333, 0.511, 0.0551], ["S", 0.9998, 0.1765, 0.9944], ["S", 0.999, 0.1776, 0.1177], ["Mo", 0.4993, 0.8445, 0.055], ["S", 0.1658, 0.5104, 0.9938], ["S", 0.1667, 0.5107, 0.117], ["Mo", 0.4993, 0.3424, 0.0564], ["S", 0.1658, 0.0096, 0.9944], ["S", 0.1665, 0.0098, 0.118], ["Mo", 0.6664, 0.6785, 0.0563], ["S", 0.3325, 0.3419, 0.9946], ["S", 0.3332, 0.3455, 0.1176], ["Mo", 0.8329, 0.0106, 0.056], ["S", 0.5007, 0.6774, 0.9935], ["S", 0.498, 0.6794, 0.1164], ["Mo", 0.6669, 0.1768, 0.0559], ["S", 0.3322, 0.8441, 0.9937], ["S", 0.3335, 0.8437, 0.1172], ["Mo", 0.836, 0.5104, 0.0569], ["S", 0.4998, 0.1768, 0.9944], ["S", 0.4997, 0.1761, 0.1177], ["Mo", 0.9999, 0.8434, 0.0563], ["S", 0.6697, 0.5109, 0.9967], ["S", 0.667, 0.5105, 0.1177], ["Mo", 0.9991, 0.3432, 0.0556], ["S", 0.6674, 0.0113, 0.9939], ["S", 0.6656, 0.0098, 0.1174], ["Al", 0.9465, 0.3936, 0.5253], ["Al", 0.8825, 0.2372, 0.7872], ["Al", 0.0339, 0.353, 0.4274], ["O", 0.8762, 0.5643, 0.5603], ["O", 0.261, 0.1788, 0.2319], ["Al", 0.7489, 0.9953, 0.7262], ["Al", 0.6221, 0.8316, 0.6478], ["O", 0.5491, 0.8644, 0.7362], ["O", 0.8887, 0.6432, 0.436], ["Al", 0.7294, 0.3126, 0.4277], ["Al", 0.3049, 0.1919, 0.4052], ["O", 0.9586, 0.8991, 0.3714], ["O", 0.6562, 0.8996, 0.4946], ["O", 0.9887, 0.3768, 0.3082], ["Al", 0.5114, 0.2854, 0.6457], ["Al", 0.8692, 0.7066, 0.3771], ["O", 0.6731, 0.3623, 0.6128], ["O", 0.4924, 0.2437, 0.516], ["O", 0.4859, 0.4139, 0.3005], ["O", 0.7184, 0.9128, 0.3893], ["O", 0.2315, 0.1524, 0.34], ["O", 0.4482, 0.1142, 0.6584], ["O", 0.9382, 0.6182, 0.3304], ["O", 0.4589, 0.8357, 0.6431], ["Al", 0.0731, 0.2111, 0.6971], ["Al", 0.8252, 0.7322, 0.7014], ["Al", 0.6716, 0.3902, 0.5408], ["O", 0.3306, 0.4417, 0.508], ["Al", 0.7467, 0.4561, 0.7889], ["O", 0.8902, 0.5623, 0.8354], ["Al", 0.0798, 0.1685, 0.4969], ["O", 0.2434, 0.3564, 0.7114], ["O", 0.3412, 0.3618, 0.8039], ["O", 0.2712, 0.47, 0.6155], ["Al", 0.5333, 0.9418, 0.7947], ["O", 0.1121, 0.0871, 0.6649], ["Al", 0.2876, 0.8134, 0.5248], ["O", 0.4932, 0.3785, 0.6997], ["Al", 0.3885, 0.3272, 0.542], ["Al", 0.2784, 0.7243, 0.8102], ["O", 0.4828, 0.8666, 0.2474], ["O", 0.4023, 0.3333, 0.6112], ["O", 0.9779, 0.0944, 0.2909], ["Al", 0.0777, 0.0482, 0.5954], ["O", 0.1053, 0.6646, 0.7705], ["O", 0.1579, 0.76, 0.3977], ["O", 0.7997, 0.6223, 0.7566], ["Al", 0.173, 0.9787, 0.6972], ["Al", 0.7967, 0.9096, 0.531], ["O", 0.4797, 0.8831, 0.3728], ["O", 0.9791, 0.5433, 0.6625], ["O", 0.2054, 0.2357, 0.4447], ["O", 0.3477, 0.0671, 0.4281], ["O", 0.9304, 0.1319, 0.7425], ["Al", 0.3334, 0.9087, 0.3966], ["O", 0.304, 0.9077, 0.3248], ["O", 0.008, 0.2856, 0.6515], ["O", 0.0946, 0.5, 0.5687], ["Al", 0.8715, 0.432, 0.3397], ["Al", 0.4877, 0.7806, 0.4802], ["Al", 0.834, 0.5144, 0.6268], ["O", 0.5564, 0.6136, 0.2187], ["O", 0.2154, 0.6526, 0.3065], ["O", 0.4677, 0.6488, 0.4324], ["Al", 0.1314, 0.7539, 0.3247], ["O", 0.1945, 0.1725, 0.5475], ["O", 0.0142, 0.8109, 0.715], ["Al", 0.2596, 0.0075, 0.8146], ["O", 0.3478, 0.1442, 0.8585], ["O", 0.0603, 0.8848, 0.5921], ["O", 0.8929, 0.3666, 0.3996], ["O", 0.9387, 0.0021, 0.4772], ["O", 0.2355, 0.8683, 0.6707], ["Al", 0.9976, 0.4839, 0.8186], ["O", 0.51, 0.4646, 0.8949], ["O", 0.589, 0.4956, 0.5432], ["Al", 0.387, 0.4481, 0.6601], ["O", 0.4768, 0.6838, 0.3194], ["O", 0.0735, 0.3844, 0.7863], ["O", 0.1603, 0.6038, 0.8586], ["Al", 0.8963, 0.9966, 0.4105], ["O", 0.762, 0.8482, 0.7001], ["Al", 0.2489, 0.4389, 0.7742], ["Al", 0.583, 0.7354, 0.3769], ["O", 0.9595, 0.1737, 0.3909], ["O", 0.6941, 0.3853, 0.3672], ["Al", 0.2608, 0.5205, 0.5515], ["O", 0.9102, 0.308, 0.8572], ["O", 0.7737, 0.6363, 0.6405], ["O", 0.0624, 0.5116, 0.4681], ["O", 0.4637, 0.8096, 0.8468], ["Al", 0.4065, 0.2848, 0.7557], ["O", 0.3569, 0.9152, 0.7975], ["Al", 0.1125, 0.6947, 0.6977], ["O", 0.711, 0.0734, 0.788], ["Al", 0.0472, 0.655, 0.4496], ["Al", 0.4588, 0.5549, 0.2744], ["O", 0.3531, 0.6961, 0.5294], ["O", 0.0121, 0.282, 0.4926], ["O", 0.614, 0.1298, 0.4352], ["O", 0.683, 0.6419, 0.3663], ["O", 0.2763, 0.0981, 0.7503], ["O", 0.774, 0.3718, 0.4915], ["O", 0.2707, 0.4248, 0.2812], ["O", 0.1168, 0.7647, 0.5072], ["O", 0.833, 0.2668, 0.5713], ["O", 0.5633, 0.3427, 0.7996], ["Al", 0.0623, 0.0109, 0.3154], ["O", 0.8384, 0.3696, 0.7689], ["Al", 0.6997, 0.6537, 0.5766], ["Al", 0.4397, 0.3242, 0.8531], ["O", 0.2005, 0.4453, 0.3905], ["O", 0.0715, 0.8664, 0.2837], ["Al", 0.4625, 0.08, 0.4868], ["O", 0.6679, 0.7927, 0.587], ["O", 0.2205, 0.6197, 0.6818], ["O", 0.7356, 0.1446, 0.3314], ["O", 0.7325, 0.034, 0.6569], ["O", 0.0873, 0.8784, 0.8226], ["Al", 0.6468, 0.0317, 0.3832], ["O", 0.3351, 0.6247, 0.7703], ["Al", 0.399, 0.809, 0.307], ["Al", 0.3041, 0.2802, 0.2874], ["O", 0.4415, 0.3786, 0.4055], ["O", 0.3954, 0.886, 0.4656], ["Al", 0.976, 0.7503, 0.5468], ["Al", 0.1751, 0.4802, 0.3214], ["Al", 0.5819, 0.4543, 0.3599], ["Al", 0.3971, 0.9531, 0.6315], ["O", 0.9202, 0.0539, 0.5767], ["Al", 0.4006, 0.7087, 0.7028], ["Al", 0.8586, 0.1602, 0.6129], ["O", 0.8296, 0.7647, 0.5295], ["Al", 0.3373, 0.4508, 0.4359], ["Al", 0.9779, 0.7208, 0.7926], ["O", 0.3873, 0.9709, 0.5581], ["Al", 0.1087, 0.4754, 0.6389], ["O", 0.4967, 0.6333, 0.6746], ["Al", 0.9094, 0.186, 0.323], ["H", 0.2986, 0.1187, 0.224], ["H", 0.4818, 0.9424, 0.2292], ["H", 0.9983, 0.8161, 0.2579], ["H", 0.5783, 0.5522, 0.199], ["H", 0.5898, 0.4876, 0.9169], ["H", 0.1763, 0.5889, 0.8949], ["H", 0.8323, 0.2831, 0.8806], ["H", 0.5012, 0.7483, 0.8531]]}, "structure_after_r2scan": {"lattice_angstrom": [[11.0, 0.0, 0.0], [-5.5, 9.526, 0.0], [0.0, 0.0, 25.202]], "sites_fractional": [["Mo", 0.1819, 0.7149, 0.0549], ["S", 0.8487, 0.3814, 0.9932], ["S", 0.8484, 0.3798, 0.1174], ["Mo", 0.3479, 0.0477, 0.0544], ["S", 0.0147, 0.7139, 0.993], ["S", 0.0164, 0.7153, 0.1174], ["Mo", 0.1811, 0.214, 0.0557], ["S", 0.848, 0.8812, 0.9932], ["S", 0.8484, 0.8814, 0.1173], ["Mo", 0.349, 0.548, 0.055], ["S", 0.0153, 0.2141, 0.9933], ["S", 0.0146, 0.214, 0.1175], ["Mo", 0.5147, 0.8813, 0.0541], ["S", 0.1816, 0.5473, 0.9932], ["S", 0.1823, 0.5481, 0.1169], ["Mo", 0.5143, 0.3807, 0.0554], ["S", 0.1806, 0.0477, 0.9928], ["S", 0.1812, 0.0462, 0.1167], ["Mo", 0.6815, 0.7154, 0.0554], ["S", 0.3472, 0.3796, 0.9937], ["S", 0.348, 0.3815, 0.1174], ["Mo", 0.8485, 0.0479, 0.0552], ["S", 0.5154, 0.7139, 0.9925], ["S", 0.5145, 0.7168, 0.1164], ["Mo", 0.6814, 0.2145, 0.055], ["S", 0.3475, 0.8811, 0.9922], ["S", 0.3489, 0.8818, 0.1164], ["Mo", 0.85, 0.5478, 0.0558], ["S", 0.515, 0.2155, 0.9929], ["S", 0.514, 0.2134, 0.1169], ["Mo", 0.0146, 0.8806, 0.055], ["S", 0.6839, 0.5487, 0.9948], ["S", 0.6824, 0.5479, 0.1169], ["Mo", 0.0149, 0.3803, 0.0552], ["S", 0.6826, 0.0488, 0.9927], ["S", 0.6806, 0.0471, 0.1167], ["Al", 0.9435, 0.3861, 0.5261], ["Al", 0.879, 0.2268, 0.7878], ["Al", 0.0288, 0.3451, 0.4279], ["O", 0.8738, 0.5558, 0.5601], ["O", 0.2673, 0.1785, 0.2302], ["Al", 0.7444, 0.9855, 0.7271], ["Al", 0.6186, 0.823, 0.6486], ["O", 0.5452, 0.8537, 0.7372], ["O", 0.8841, 0.6349, 0.4364], ["Al", 0.7254, 0.3053, 0.4277], ["Al", 0.2998, 0.1841, 0.4048], ["O", 0.9547, 0.8912, 0.3719], ["O", 0.6526, 0.8914, 0.4947], ["O", 0.9837, 0.3685, 0.3083], ["Al", 0.5087, 0.2742, 0.6466], ["Al", 0.865, 0.6985, 0.3776], ["O", 0.6691, 0.3546, 0.6127], ["O", 0.4873, 0.2343, 0.5157], ["O", 0.4833, 0.4083, 0.3], ["O", 0.7141, 0.904, 0.3891], ["O", 0.2278, 0.1446, 0.3394], ["O", 0.4524, 0.1048, 0.6606], ["O", 0.9345, 0.611, 0.3309], ["O", 0.4544, 0.8242, 0.6442], ["Al", 0.0699, 0.2012, 0.6984], ["Al", 0.82, 0.7219, 0.7017], ["Al", 0.6674, 0.3816, 0.5408], ["O", 0.327, 0.4327, 0.5083], ["Al", 0.7428, 0.4441, 0.7877], ["O", 0.8839, 0.5503, 0.835], ["Al", 0.0756, 0.1603, 0.497], ["O", 0.2414, 0.3447, 0.713], ["O", 0.3403, 0.3522, 0.8056], ["O", 0.2689, 0.4595, 0.6161], ["Al", 0.529, 0.9323, 0.7954], ["O", 0.1072, 0.0767, 0.6658], ["Al", 0.2838, 0.8056, 0.5261], ["O", 0.49, 0.3683, 0.7002], ["Al", 0.384, 0.3176, 0.5426], ["Al", 0.2748, 0.7135, 0.8111], ["O", 0.4685, 0.8495, 0.246], ["O", 0.3979, 0.3199, 0.6118], ["O", 0.9751, 0.0873, 0.291], ["Al", 0.0736, 0.0393, 0.596], ["O", 0.0999, 0.6524, 0.7708], ["O", 0.1535, 0.7523, 0.3982], ["O", 0.7935, 0.6101, 0.7562], ["Al", 0.1659, 0.9667, 0.6983], ["Al", 0.7925, 0.9013, 0.5315], ["O", 0.4744, 0.8744, 0.3731], ["O", 0.9761, 0.5342, 0.6623], ["O", 0.2011, 0.2278, 0.4447], ["O", 0.3436, 0.0596, 0.4273], ["O", 0.9266, 0.1214, 0.7434], ["Al", 0.3286, 0.9005, 0.3966], ["O", 0.2994, 0.8991, 0.325], ["O", 0.0058, 0.2762, 0.6525], ["O", 0.0929, 0.4916, 0.5695], ["Al", 0.8681, 0.4248, 0.3397], ["Al", 0.4838, 0.7727, 0.4805], ["Al", 0.8312, 0.5055, 0.6266], ["O", 0.5457, 0.6046, 0.2169], ["O", 0.2101, 0.6434, 0.3074], ["O", 0.4633, 0.6405, 0.4324], ["Al", 0.1269, 0.7456, 0.3251], ["O", 0.1892, 0.1641, 0.5479], ["O", 0.0086, 0.7998, 0.7161], ["Al", 0.2545, 0.9956, 0.8153], ["O", 0.3437, 0.1317, 0.8593], ["O", 0.0573, 0.8765, 0.5925], ["O", 0.8886, 0.359, 0.3996], ["O", 0.9346, 0.9938, 0.4774], ["O", 0.2317, 0.8587, 0.6723], ["Al", 0.9939, 0.4742, 0.8184], ["O", 0.523, 0.445, 0.8979], ["O", 0.585, 0.4871, 0.5435], ["Al", 0.3847, 0.4372, 0.6607], ["O", 0.4736, 0.6767, 0.3195], ["O", 0.0708, 0.3736, 0.7877], ["O", 0.1551, 0.5945, 0.8593], ["Al", 0.8917, 0.9889, 0.4108], ["O", 0.7578, 0.8386, 0.7007], ["Al", 0.2464, 0.4279, 0.7758], ["Al", 0.5792, 0.7268, 0.3771], ["O", 0.9543, 0.1655, 0.391], ["O", 0.6898, 0.3771, 0.3668], ["Al", 0.2593, 0.5128, 0.5524], ["O", 0.904, 0.2986, 0.8574], ["O", 0.7713, 0.6283, 0.6403], ["O", 0.0571, 0.5031, 0.4685], ["O", 0.4603, 0.8005, 0.8475], ["Al", 0.4011, 0.2738, 0.7559], ["O", 0.3512, 0.9031, 0.7979], ["Al", 0.1092, 0.6837, 0.6983], ["O", 0.7065, 0.0642, 0.7886], ["Al", 0.0427, 0.647, 0.4502], ["Al", 0.4533, 0.5477, 0.2739], ["O", 0.3492, 0.6874, 0.5291], ["O", 0.0061, 0.2723, 0.4927], ["O", 0.6104, 0.1219, 0.4348], ["O", 0.6791, 0.6339, 0.3664], ["O", 0.2704, 0.0871, 0.7511], ["O", 0.7693, 0.3613, 0.4919], ["O", 0.2664, 0.4167, 0.2819], ["O", 0.1132, 0.7569, 0.5076], ["O", 0.8317, 0.2609, 0.573], ["O", 0.5601, 0.3293, 0.799], ["Al", 0.0572, 0.0025, 0.3159], ["O", 0.8363, 0.3596, 0.7679], ["Al", 0.6952, 0.6456, 0.577], ["Al", 0.4403, 0.3109, 0.8534], ["O", 0.1953, 0.4372, 0.3909], ["O", 0.0678, 0.8594, 0.2838], ["Al", 0.4594, 0.0729, 0.4853], ["O", 0.6635, 0.7846, 0.5874], ["O", 0.217, 0.6089, 0.6825], ["O", 0.7303, 0.1335, 0.3308], ["O", 0.7286, 0.0254, 0.6579], ["O", 0.0818, 0.8666, 0.8229], ["Al", 0.642, 0.0227, 0.3828], ["O", 0.3309, 0.6134, 0.7713], ["Al", 0.3929, 0.7991, 0.3074], ["Al", 0.3018, 0.2733, 0.287], ["O", 0.4368, 0.3707, 0.405], ["O", 0.3913, 0.8796, 0.4664], ["Al", 0.9725, 0.7423, 0.5472], ["Al", 0.1698, 0.4711, 0.3218], ["Al", 0.578, 0.4466, 0.3596], ["Al", 0.3942, 0.9429, 0.6332], ["O", 0.9155, 0.0447, 0.5776], ["Al", 0.3971, 0.6976, 0.7037], ["Al", 0.8548, 0.1517, 0.6141], ["O", 0.8259, 0.7567, 0.5302], ["Al", 0.3327, 0.4421, 0.4362], ["Al", 0.9726, 0.7096, 0.7924], ["O", 0.3824, 0.9608, 0.5605], ["Al", 0.106, 0.4653, 0.6395], ["O", 0.4932, 0.6221, 0.6754], ["Al", 0.9046, 0.1775, 0.3228], ["H", 0.3001, 0.1139, 0.2237], ["H", 0.4628, 0.9202, 0.2259], ["H", 0.9996, 0.8123, 0.2561], ["H", 0.5749, 0.5467, 0.1988], ["H", 0.6232, 0.4926, 0.9016], ["H", 0.1703, 0.5806, 0.8959], ["H", 0.8247, 0.2749, 0.88], ["H", 0.5002, 0.7418, 0.8549]]}, "definitions": "The barrier for holes is the channel's valence edge less the insulator's, and that for electrons is the insulator's conduction edge less the channel's. By our own rule, the glass's valence edge passes over one filled level for every 20 anions, which in oxides usually puts it 0.2 to 0.7 eV under the highest, and with nitrogen can put it further. Its conduction edge passes over up to as many empty levels that are spread over fewer than ten atoms.", "run_times": ["r²SCAN and HSE06 on the channel in our DFT code, 2 runs (3 to 12 atoms): 8 to 30 s each on 16 vCPUs (AMD EPYC, Intel Xeon).", "melt, quench and vibrations of the glass with PET-MAD, 6 runs (125 atoms): 1,840 to 2,189 s each on 4 vCPUs (Intel Xeon).", "r²SCAN relaxation of the glass in our DFT code, 6 runs (125 atoms): 111 to 282 s each on 16 vCPUs (AMD EPYC, Intel Xeon).", "levels of the glass in our DFT code, once with HSE06 and twice with dielectric-dependent PBE0, 6 runs (125 atoms): 141 to 354 s each on 16 vCPUs (AMD EPYC, Intel Xeon).", "melt and quench of the film with PET-MAD, 16 runs (147 atoms): 1,291 to 2,036 s each on 4 vCPUs (AMD EPYC, Intel Xeon).", "relaxation of the sheet on the film with PET-MAD and D3, 16 runs (183 atoms): 588 to 956 s each on 4 vCPUs (AMD EPYC).", "r²SCAN+rVV10 relaxation of the stack in our DFT code, 16 runs (183 atoms): 47 to 216 s each on 16 vCPUs (AMD EPYC, Intel Xeon)."]}